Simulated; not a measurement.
{"material": "Ni₃Sn₂ with Au on 4 of 12 Ni sites", "family": "alloyed compounds of solder joints and wire bonds", "design": {"compound": "Ni3Sn2", "pad_additive": "Au", "pad_percent": 30, "solder_additive": "none", "solder_percent": 10}, "formula": "Ni2AuSn2", "started_from": "a structure of the plain compound from a list of calculated crystals, which a learned potential may have relaxed", "space_group_of_that_start": "Pnma", "method": "r²SCAN, at 0 K, with the cell and atoms relaxed and without spin–orbit coupling", "check_against_measurements": {"summary": "For plain compounds the change of volume passed its check against diffraction, where differences between two missed by 1.6 percentage points (root mean square, 106 crystals), or 2.1 for those of Fe and Co (19). So did an additive's effect on it in alloys without Fe or Co, missing by 0.8 in 10 series. The heat was compared with calorimetry on 52 crystals, and on 11 additions, whose effects it missed by 3.7 kJ for each mole of atoms, against a bar of 2.5, and the energy above rivals is unchecked.", "properties": {"change of volume": {"bar": "missed, with an error in an additive's effect of 1.01 percentage points in alloys with Fe or Co, the only ones that missed, against a bar of 1 and 1.7 for predicting no change", "least_change_taken_as_resolved": "2.2 percentage points"}, "heat of reaction": {"bar": "missed, with an error in a change of 11 kJ for each mole of atoms, against a bar of 8 and 27 for predicting no change", "least_change_taken_as_resolved": "11.1 kJ/mol of atoms"}}}, "warnings": "The compound is in the lowest of the ordered structures that were tried, which isn't always the one that is known, and it may form only when hot or under pressure. Most measured compounds of Cu, Ni, Fe and Co give out more heat than is calculated, so a positive heat needn't mean that one doesn't form. The rivals are the elements and a list of binary compounds, calculated in the same way, with no solid solutions or ternary compounds. Phonons aren't tested.", "volume_change_on_forming_from_the_solid_elements_percent": -10.86, "heat_of_formation_kJ_per_mole_of_atoms": -19.39, "energy_above_its_rivals_kJ_per_mole_of_atoms": 2.67, "rivals_lowest_mixture_by_shares_of_the_atoms": {"Au": 0.067, "AuSn": 0.267, "Ni3Sn2": 0.667}, "largest_move_of_an_atom_on_relaxing_angstrom": 0.3, "largest_strain_of_the_cells_shape_percent": 0.4, "passes_the_test_of_stability": true, "test_of_stability": "On relaxing, no atom moves by over 0.6 Å and the cell's shape strains by at most 12%. The crystal also lies at most 5 kJ for each mole of atoms above its rivals, or, if the compound without additives already lies above its own rivals, at most 5 kJ more than that.", "volume_cubic_angstrom_per_atom": 16.705, "density_g_per_cm3": 10.97, "structure_before_relaxing": {"cell_angstrom": [[5.3751, 0.0, 0.0], [0.0, 8.4474, 0.0], [0.0, 0.0, 7.3865]], "symbols": ["Ni", "Ni", "Au", "Ni", "Au", "Ni", "Au", "Ni", "Au", "Ni", "Ni", "Ni", "Sn", "Sn", "Sn", "Sn", "Sn", "Sn", "Sn", "Sn"], "fractional_positions": [[0.25, 0.87307, 0.59195], [0.75, 0.12693, 0.40805], [0.0042, 0.87527, 0.26385], [0.5042, 0.12473, 0.73615], [0.9958, 0.37527, 0.23615], [0.5042, 0.37527, 0.23615], [0.9958, 0.12473, 0.73615], [0.4958, 0.87527, 0.26385], [0.0042, 0.62473, 0.76385], [0.25, 0.62693, 0.09195], [0.4958, 0.62473, 0.76385], [0.75, 0.37307, 0.90805], [0.25, 0.90343, 0.93929], [0.25, 0.1408, 0.40361], [0.75, 0.8592, 0.59639], [0.75, 0.6408, 0.09639], [0.25, 0.3592, 0.90361], [0.25, 0.59657, 0.43929], [0.75, 0.09657, 0.06071], [0.75, 0.40343, 0.56071]]}, "structure_after_relaxing": {"cell_angstrom": [[5.3776, -0.0, 0.0074], [-0.0, 8.4499, -0.0], [0.0103, -0.0, 7.3525]], "symbols": ["Ni", "Ni", "Au", "Ni", "Au", "Ni", "Au", "Ni", "Au", "Ni", "Ni", "Ni", "Sn", "Sn", "Sn", "Sn", "Sn", "Sn", "Sn", "Sn"], "fractional_positions": [[0.24227, 0.87246, 0.58949], [0.75773, 0.12754, 0.41051], [0.00096, 0.88117, 0.24589], [0.50251, 0.12788, 0.73194], [0.99904, 0.38117, 0.25411], [0.50251, 0.37212, 0.23194], [0.99904, 0.11883, 0.75411], [0.49749, 0.87212, 0.26806], [0.00096, 0.61883, 0.74589], [0.24227, 0.62754, 0.08949], [0.49749, 0.62788, 0.76806], [0.75773, 0.37246, 0.91051], [0.30164, 0.89076, 0.93025], [0.27271, 0.13532, 0.40884], [0.72729, 0.86468, 0.59116], [0.72729, 0.63532, 0.09116], [0.27271, 0.36468, 0.90884], [0.30164, 0.60924, 0.43025], [0.69836, 0.10924, 0.06975], [0.69836, 0.39076, 0.56975]]}, "additives_sites": "One ordered arrangement, the lowest that the learned potential PET-MAD found on relaxing candidates. It also gave the starting volume.", "unused_percentage": "Where the design's additive is \"none\", nothing is added, and the percentage beside it has no effect.", "run_times": ["search of arrangements with the learned potential PET-MAD (20 atoms): 55 s on 16 vCPUs (AMD EPYC).", "r²SCAN relaxation of the cell, 2 runs (20 atoms): 526 to 702 s each on 16 vCPUs (Intel Xeon).", "r²SCAN bands in the DFT code (20 atoms): 100 s on 16 vCPUs (Intel Xeon)."]}